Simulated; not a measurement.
{"formula": "PdGaCrO6", "space_group": "P4_2nm", "property": "band gap and magnetic moments under pressure", "method": {"name": "r²SCAN, from cells of slightly less and more volume with the shape and atoms relaxed, at 0 K", "program": "dft", "known_error": "In our tests of r²SCAN on nine mostly stiff crystals without moments, the gap's dE/d ln V was on average 1.0 eV from the measured one and its dE/dP 7 meV per GPa, though a soft crystal's error per GPa can be many times that, and those tests say nothing of a magnet's slopes."}, "notes": ["The remaining notes are on the crystal's structure and ground state.", "r²SCAN can choose the wrong magnetic order, or give one to a crystal that really has none."], "caution": "Some of these results are doubtful; see the notes after them.", "structure": {"cell": {"a": 4.47, "c": 8.937}, "sites": [["Pd", "2a", 0, 0, 0], ["Ga", "2a", 0, 0, 0.3323], ["Cr", "2a", 0, 0, 0.665], ["O", "4c", 0.1887, 0.1887, 0.5045], ["O", "4c", 0.1906, 0.1906, 0.8234], ["O", "4c", 0.2038, 0.2038, 0.1689]], "relaxed_in": "r²SCAN", "starting_structure": "a calculated one from the Alexandria database"}, "values": {"gap_slope_with_pressure_meV_per_GPa": 1.1, "gap_slope_with_log_volume_eV": -0.26, "least_direct_gap_slope_with_log_volume_eV": -0.24, "log_moment_slope_with_log_volume": 1.64, "hydrostatic_bulk_modulus_GPa": 230}, "ground_state": {"method": "r²SCAN", "program": "dft", "energy_above_hull_meV_per_atom": 70, "band_gap_eV": 0.12, "magnetic_order": "antiferromagnetic"}, "notes_on_the_results": {"notes": ["With 1% less and more volume (steps of 0.01 in ln V), and the shape and atoms relaxed, in the same magnetic order, the pressure changes by +2.36 and −2.24 GPa, which is a bulk modulus of 230 GPa. Each 1% of volume changes a by 0.39% and c by 0.21%.", "The r²SCAN gap changes by +3 meV when squeezed and by −2 meV when stretched, so dE/d ln V is −0.26 eV and dE/dP is 1.1 meV per GPa.", "The least direct gap changes by +3 meV when squeezed and by −2 meV when stretched, so its dE/d ln V is −0.24 eV and its dE/dP is 1.0 meV per GPa.", "The integral of the spin density's size, which is 0.21 μB per atom, changes by −1.62% when squeezed and by +1.67% when stretched, so d ln m/d ln V is 1.64.", "A slope of under 1 eV in the volume is within the method's error, so even its sign is unsure.", "The remaining notes are on the crystal's structure and ground state.", "Without a U, the gap in r²SCAN of a compound with moments on an open d shell can be several times too narrow."]}, "run_times": {"this_property": ["r²SCAN relaxation in a fixed cell, 5 runs (18 atoms, 216 k-points, spin-polarised): from 23 s (1 step) to 49 s (5 steps) on 16 vCPUs (AMD EPYC), summing to 3.1 min.", "r²SCAN single point with band energies, 3 runs (18 atoms, 216 k-points, spin-polarised): from 30 s (bands at 112 k-points) to 36 s (bands at 146 k-points) on 16 vCPUs (AMD EPYC), summing to 97 s.", "Together these used 76 vCPU-minutes."]}}